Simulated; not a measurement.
{"material": "amorphous Sc₀.₉Hf₀.₁O₁.₅₅ on monolayer MoS₂", "family": "amorphous insulators on monolayer channels", "design": {"channel": "MoS2", "host": "Sc", "guest": "Hf", "share": 0.1, "nitrogen": 0}, "what": "one cell of amorphous Sc₀.₉Hf₀.₁O₁.₅₅", "formula": "Hf4Sc36O62", "method": "Quenched from the melt with the learned potential PET-MAD, which also gave the vibrations, and relaxed with its cell in r²SCAN (our DFT code). The gap with vibrations is from one snapshot, so its difference from the gap at rest is noisy. A gap is at Γ. It passes over one filled level for every 20 anions, and up to as many empty ones that are spread over fewer than ten atoms. Our DFT code is version 0.2.0, and VASP is version 6.6.1, in our patched build r10. PET-MAD gives forces in two ways, as the gradient of its energy and by a quicker direct prediction, which needn't agree with it. This cell was quenched with the gradient, and the glasses in the method's own check against measurements with the direct forces. The optical permittivity is from r²SCAN in VASP.", "check_against_measurements": {"summary": "This method failed its check, against 20 barriers for holes by photoemission on MoS₂ and WS₂ of one or more layers. A change of insulator was 1.31 eV off (root mean square), where 0.5 was allowed and predicting no change gives 1.28. The values were 1.0 eV off, and the worst, one each of TiO₂ and ZnO, 2.5 eV. Three changes of channel on silica were 0.95 eV off, against 0.57. Six conduction edges by internal photoemission were from 0.4 eV too low to 1.4 eV too high. These figures are from before hydrogen was tethered to the anions in the melt. The channel's gap, which the barrier for electrons subtracts, is unchecked, as are the density, the permittivity and the bonds.", "properties": {}}, "caveats": ["By our own rule, a cell is partly crystallised if its cations' strongest Bragg peak is over half a perfect crystal's. Glassy ones have 0.15 to 0.4 of it, and some lie between.", "The hybrid's gaps of these glasses can miss those of real films by about 2 eV either way. Silica's is 9.9 eV against a measured 8.9 (Afanas'ev and Stesmans, 2000)."], "quench_ps": 13.8, "partly_crystallised": false, "density_g_cm3": 4.326, "optical_permittivity_zz": 4.134, "gap_ev": {"r2scan": 4.355, "hse06": 5.535, "dielectric_dependent_pbe0": 6.219, "dielectric_dependent_pbe0_with_vibrations": 5.864}, "cations": {"Hf": {"anions_around": 6.5, "median_bond_angstrom": 2.13}, "Sc": {"anions_around": 5.75, "median_bond_angstrom": 2.101}}, "largest_force_left_ev_angstrom": 0.028, "structure_from_learned_potential": {"lattice_angstrom": [[10.851, 0.0, 0.0], [0.0, 10.851, 0.0], [0.0, 0.0, 10.851]], "sites_fractional": [["O", 0.3352, 0.5056, 0.4869], ["Sc", 0.4388, 0.8901, 0.0801], ["Sc", 0.5488, 0.9127, 0.3974], ["Sc", 0.5947, 0.658, 0.02], ["O", 0.3647, 0.3093, 0.8961], ["O", 0.159, 0.3387, 0.4696], ["O", 0.9393, 0.9442, 0.8993], ["Sc", 0.9642, 0.9866, 0.4865], ["Sc", 0.5303, 0.9192, 0.7504], ["Sc", 0.4591, 0.1675, 0.6229], ["O", 0.8868, 0.457, 0.0748], ["O", 0.4931, 0.4051, 0.3449], ["Sc", 0.0429, 0.4291, 0.8685], ["Sc", 0.2064, 0.8881, 0.667], ["O", 0.6271, 0.5385, 0.1532], ["O", 0.3839, 0.8039, 0.7004], ["O", 0.5359, 0.7649, 0.1765], ["O", 0.9443, 0.5973, 0.5181], ["Sc", 0.0281, 0.6588, 0.3654], ["O", 0.2811, 0.984, 0.529], ["Sc", 0.1188, 0.8707, 0.9414], ["Hf", 0.3459, 0.694, 0.8578], ["O", 0.6794, 0.5374, 0.3951], ["O", 0.4966, 0.795, 0.9121], ["O", 0.6977, 0.921, 0.8151], ["Sc", 0.7721, 0.4648, 0.2471], ["O", 0.7761, 0.2999, 0.5387], ["Sc", 0.7595, 0.6552, 0.5166], ["O", 0.3374, 0.2025, 0.3478], ["Sc", 0.8587, 0.8959, 0.7319], ["O", 0.4234, 0.7647, 0.418], ["O", 0.688, 0.7949, 0.4084], ["Sc", 0.3246, 0.4072, 0.0516], ["O", 0.4864, 0.3495, 0.659], ["O", 0.4247, 0.5533, 0.9597], ["O", 0.2089, 0.3025, 0.172], ["O", 0.3829, 0.97, 0.2488], ["Sc", 0.2058, 0.154, 0.4819], ["O", 0.3636, 0.5567, 0.7268], ["O", 0.1182, 0.0144, 0.0758], ["O", 0.8535, 0.9561, 0.1622], ["Sc", 0.7898, 0.5355, 0.771], ["Sc", 0.9499, 0.2885, 0.476], ["O", 0.0218, 0.8641, 0.6349], ["Sc", 0.9041, 0.6431, 0.0384], ["O", 0.8374, 0.7144, 0.6884], ["Hf", 0.2661, 0.1206, 0.1839], ["O", 0.2802, 0.2149, 0.6526], ["O", 0.1097, 0.486, 0.7039], ["Hf", 0.5021, 0.1629, 0.9726], ["O", 0.7, 0.2886, 0.1907], ["O", 0.9688, 0.2134, 0.1367], ["Sc", 0.7582, 0.9518, 0.988], ["O", 0.8728, 0.6408, 0.2426], ["O", 0.6658, 0.5418, 0.6332], ["O", 0.1217, 0.5295, 0.273], ["O", 0.7594, 0.7587, 0.0437], ["O", 0.147, 0.0299, 0.3208], ["O", 0.8757, 0.1279, 0.3846], ["Sc", 0.2874, 0.4033, 0.3382], ["O", 0.3496, 0.5362, 0.1982], ["O", 0.3374, 0.068, 0.012], ["O", 0.56, 0.219, 0.4785], ["O", 0.665, 0.5385, 0.8938], ["O", 0.5542, 0.9933, 0.5715], ["Sc", 0.202, 0.6444, 0.1416], ["Sc", 0.0392, 0.9087, 0.2102], ["Sc", 0.0362, 0.3839, 0.1755], ["Sc", 0.9905, 0.1224, 0.9796], ["O", 0.0416, 0.1371, 0.5534], ["O", 0.955, 0.6049, 0.8548], ["Sc", 0.5138, 0.5893, 0.2852], ["Sc", 0.5041, 0.4372, 0.8218], ["O", 0.1804, 0.7173, 0.5449], ["Sc", 0.3563, 0.6671, 0.5628], ["O", 0.9427, 0.8406, 0.3605], ["Sc", 0.7687, 0.3269, 0.9843], ["O", 0.1856, 0.9926, 0.8139], ["O", 0.154, 0.4962, 0.0182], ["Sc", 0.2546, 0.1594, 0.8367], ["Sc", 0.7173, 0.1202, 0.4925], ["O", 0.606, 0.2995, 0.907], ["Sc", 0.8105, 0.1394, 0.2107], ["O", 0.1662, 0.7419, 0.8022], ["O", 0.5825, 0.011, 0.041], ["O", 0.867, 0.3744, 0.8332], ["O", 0.8155, 0.9964, 0.588], ["O", 0.1649, 0.7733, 0.2776], ["O", 0.4364, 0.2456, 0.1279], ["Sc", 0.2751, 0.8806, 0.3744], ["O", 0.2808, 0.7798, 0.0216], ["O", 0.04, 0.7586, 0.0767], ["O", 0.4599, 0.0864, 0.796], ["Sc", 0.7799, 0.8009, 0.2466], ["Sc", 0.2649, 0.4081, 0.6263], ["Hf", 0.033, 0.6644, 0.6745], ["O", 0.6441, 0.0584, 0.3205], ["O", 0.0996, 0.2453, 0.8924], ["Sc", 0.5304, 0.234, 0.2902], ["O", 0.9222, 0.3816, 0.3218], ["O", 0.7996, 0.1402, 0.9912], ["Sc", 0.6111, 0.3993, 0.5174]]}, "structure_after_r2scan": {"lattice_angstrom": [[11.032, -0.022, -0.182], [-0.022, 10.568, 0.054], [-0.182, 0.054, 10.949]], "sites_fractional": [["O", 0.3329, 0.5009, 0.4897], ["Sc", 0.4418, 0.8904, 0.0818], ["Sc", 0.5486, 0.9101, 0.3951], ["Sc", 0.5973, 0.6564, 0.0162], ["O", 0.363, 0.3078, 0.896], ["O", 0.1519, 0.3406, 0.4616], ["O", 0.9407, 0.949, 0.9025], ["Sc", 0.9574, 0.9818, 0.4902], ["Sc", 0.5306, 0.9169, 0.7512], ["Sc", 0.4562, 0.1646, 0.6172], ["O", 0.8917, 0.454, 0.0749], ["O", 0.493, 0.4097, 0.347], ["Sc", 0.04, 0.4316, 0.8714], ["Sc", 0.2074, 0.8873, 0.6664], ["O", 0.6276, 0.5379, 0.1525], ["O", 0.3818, 0.8018, 0.7045], ["O", 0.5532, 0.7717, 0.1816], ["O", 0.9456, 0.5995, 0.515], ["Sc", 0.0255, 0.6562, 0.362], ["O", 0.2845, 0.9852, 0.5306], ["Sc", 0.1235, 0.8722, 0.943], ["Hf", 0.3435, 0.691, 0.8603], ["O", 0.6845, 0.5371, 0.3916], ["O", 0.4943, 0.7956, 0.9156], ["O", 0.6997, 0.918, 0.8141], ["Sc", 0.7733, 0.4649, 0.2479], ["O", 0.777, 0.3024, 0.5365], ["Sc", 0.7637, 0.6579, 0.5134], ["O", 0.3376, 0.206, 0.3491], ["Sc", 0.8597, 0.898, 0.7367], ["O", 0.4245, 0.7592, 0.4179], ["O", 0.6919, 0.7987, 0.4065], ["Sc", 0.3245, 0.4088, 0.0514], ["O", 0.5044, 0.3412, 0.6635], ["O", 0.4305, 0.551, 0.9604], ["O", 0.2097, 0.3027, 0.1684], ["O", 0.3853, 0.9669, 0.2515], ["Sc", 0.2028, 0.1529, 0.4741], ["O", 0.357, 0.5497, 0.7284], ["O", 0.1214, 0.0149, 0.0765], ["O", 0.8508, 0.9549, 0.1621], ["Sc", 0.7867, 0.5391, 0.7698], ["Sc", 0.9484, 0.2877, 0.4773], ["O", 0.0213, 0.8652, 0.6395], ["Sc", 0.9044, 0.6459, 0.0375], ["O", 0.8399, 0.7143, 0.6843], ["Hf", 0.2682, 0.119, 0.1821], ["O", 0.2796, 0.221, 0.6486], ["O", 0.0987, 0.482, 0.7044], ["Hf", 0.4941, 0.1612, 0.9716], ["O", 0.698, 0.29, 0.1947], ["O", 0.9747, 0.2012, 0.151], ["Sc", 0.7574, 0.9563, 0.9856], ["O", 0.8731, 0.6429, 0.2375], ["O", 0.6644, 0.5503, 0.6288], ["O", 0.1227, 0.5282, 0.2696], ["O", 0.759, 0.7593, 0.0388], ["O", 0.1533, 0.0314, 0.3178], ["O", 0.8711, 0.1267, 0.3888], ["Sc", 0.2902, 0.4049, 0.3363], ["O", 0.3509, 0.5399, 0.1971], ["O", 0.3383, 0.0592, 0.0141], ["O", 0.5588, 0.2176, 0.4768], ["O", 0.6686, 0.5337, 0.8951], ["O", 0.5537, 0.9879, 0.5726], ["Sc", 0.2003, 0.6464, 0.1423], ["Sc", 0.0373, 0.9115, 0.2113], ["Sc", 0.0353, 0.3778, 0.1819], ["Sc", 0.99, 0.1255, 0.985], ["O", 0.0451, 0.1333, 0.5506], ["O", 0.9527, 0.6095, 0.8559], ["Sc", 0.5191, 0.592, 0.2832], ["Sc", 0.5, 0.4318, 0.8211], ["O", 0.1832, 0.718, 0.5504], ["Sc", 0.3581, 0.6651, 0.5661], ["O", 0.9458, 0.8408, 0.3605], ["Sc", 0.7632, 0.3356, 0.9791], ["O", 0.1864, 0.9922, 0.8123], ["O", 0.1604, 0.5019, 0.0123], ["Sc", 0.25, 0.1637, 0.8296], ["Sc", 0.7159, 0.1208, 0.4933], ["O", 0.6014, 0.2955, 0.9103], ["Sc", 0.81, 0.1407, 0.213], ["O", 0.1663, 0.739, 0.8042], ["O", 0.5854, 0.0121, 0.0386], ["O", 0.8641, 0.3751, 0.8339], ["O", 0.8152, 0.9977, 0.5922], ["O", 0.1621, 0.7741, 0.2801], ["O", 0.4334, 0.245, 0.128], ["Sc", 0.2767, 0.8798, 0.3758], ["O", 0.2839, 0.7789, 0.023], ["O", 0.0424, 0.7599, 0.0762], ["O", 0.4558, 0.0842, 0.7937], ["Sc", 0.7704, 0.8003, 0.2399], ["Sc", 0.2444, 0.4103, 0.6195], ["Hf", 0.03, 0.6662, 0.6748], ["O", 0.6414, 0.0599, 0.3201], ["O", 0.0994, 0.246, 0.8947], ["Sc", 0.5318, 0.2341, 0.2892], ["O", 0.9234, 0.3821, 0.3227], ["O", 0.8036, 0.1473, 0.9962], ["Sc", 0.6116, 0.3997, 0.5177]]}, "run_times": ["r²SCAN and HSE06 on the channel in our DFT code, 2 runs (3 to 12 atoms): 8 to 30 s each on 16 vCPUs (AMD EPYC, Intel Xeon).", "melt and quench of the film with PET-MAD, 16 runs (132 atoms): 2,021 to 2,594 s each on 4 vCPUs (AMD EPYC).", "relaxation of the sheet on the film with PET-MAD and D3, 16 runs (168 atoms): 514 to 681 s each on 4 vCPUs (AMD EPYC).", "r²SCAN+rVV10 relaxation of the stack in our DFT code, 16 runs (168 atoms): 72 to 140 s each on 16 vCPUs (AMD EPYC, Intel Xeon).", "melt, quench and vibrations of the glass with PET-MAD, on its energy's gradient, 6 runs (102 atoms): 3,216 to 3,422 s each on 4 vCPUs (AMD EPYC).", "r²SCAN relaxation of the glass in our DFT code, 6 runs (102 atoms): 99 to 364 s each on 16 vCPUs (AMD EPYC, Intel Xeon).", "levels of the glass in our DFT code, once with HSE06 and twice with dielectric-dependent PBE0, 6 runs (102 atoms): 212 to 529 s each on 16 vCPUs (AMD EPYC, Intel Xeon)."]}